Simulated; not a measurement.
{"formula": "C17H17I2N2P", "space_group": "P-1", "property": "orbital make-up of the electronic states", "method": {"name": "r²SCAN+rVV10, with Löwdin's projections of the states", "program": "our DFT code", "known_error": "In our tests on 61 crystals, our DFT code and VASP agreed within 0.05 eV on a centre and 1 point on a share nine times in ten, but another choice of orbitals often changes a share by 10 to 60% of itself, and typically moves a centre by 0.1 eV, or by 0.3 for an early metal's d and 0.7 for a metal's p."}, "notes": ["Our DFT code projects the states on free atoms' orbitals, made orthogonal by Löwdin's method, and our own script averages over energy, so counts and shares are approximate.", "A shell's centre is the mean energy of the middle 80% of its filled states, over all its element's atoms, and its marks are the means around their 10% and 90% points. Its count includes its share of the bonds, so a formally empty shell has one too.", "Energies are from the valence-band top, and states are counted down to −12 eV. A shell may have gaps between its marks, so its centre is a mean and needn't be a level. Weight in a distant band can pull a mark far out, and the centre too.", "The shares of the highest filled and the lowest empty state are means over any states that are degenerate with them. Those within 0.3 eV can differ, since a flatter band nearby can outweigh that state.", "The rest of the states lies in shells that aren't named, such as most elements' outer s, or in no orbital, as between the atoms.", "These states are calculated without spin–orbit coupling, which would split I 5p.", "The remaining notes are on the crystal's structure and ground state.", "In a crystal of molecules, the gap in r²SCAN+rVV10 was typically 35 to 45% narrower than by G₀W₀ in our tests.", "With spin–orbit coupling a gap in r²SCAN+rVV10 is usually too narrow, so it needn't be nearer the real one than the gap without."], "caution": "Some of these results are doubtful; see the notes after them.", "structure": {"cell": {"a": 7.419, "b": 8.444, "c": 14.533, "alpha": 81.97, "beta": 86.82, "gamma": 81.46}, "sites": [["C", "2i", 0.0018, 0.0174, 0.348], ["C", "2i", 0.014, 0.3387, 0.2758], ["C", "2i", 0.1533, 0.7112, 0.6941], ["C", "2i", 0.1581, 0.8732, 0.6579], ["C", "2i", 0.1673, 0.0685, 0.3174], ["C", "2i", 0.1734, 0.2293, 0.282], ["C", "2i", 0.2123, 0.4111, 0.5807], ["C", "2i", 0.2264, 0.3035, 0.5156], ["C", "2i", 0.269, 0.2967, 0.9502], ["C", "2i", 0.2732, 0.4448, 0.9762], ["C", "2i", 0.307, 0.1794, 0.7998], ["C", "2i", 0.3161, 0.4672, 0.8222], ["C", "2i", 0.3159, 0.718, 0.8959], ["C", "2i", 0.3675, 0.4331, 0.6252], ["C", "2i", 0.3949, 0.2171, 0.4945], ["C", "2i", 0.4501, 0.7595, 0.4626], ["C", "2i", 0.4631, 0.6508, 0.3983], ["H", "2i", -0.0034, 0.8913, 0.3736], ["H", "2i", 0.0213, 0.4631, 0.2461], ["H", "2i", 0.0802, 0.4764, 0.5976], ["H", "2i", 0.1062, 0.2862, 0.4811], ["H", "2i", 0.23, 0.2173, 0.7373], ["H", "2i", 0.1897, 0.7916, 0.8716], ["H", "2i", 0.2877, 0.9146, 0.6364], ["H", "2i", 0.255, 0.4875, 0.0433], ["H", "2i", 0.2904, -0.0188, 0.3193], ["H", "2i", 0.3018, 0.2711, 0.2589], ["H", "2i", 0.337, 0.7375, 0.9668], ["H", "2i", 0.3179, 0.8241, 0.4803], ["H", "2i", 0.2466, 0.0825, 0.8417], ["H", "2i", 0.4506, 0.14, 0.7829], ["H", "2i", 0.342, 0.6319, 0.3651], ["H", "2i", 0.4045, 0.1335, 0.4436], ["H", "2i", 0.4306, 0.7504, 0.8506], ["P", "2i", 0.3696, 0.5764, 0.7082], ["N", "2i", 0.2942, 0.3127, 0.8544], ["N", "2i", 0.3032, 0.5474, 0.897], ["I", "2i", 0.2038, 0.7254, 0.1687], ["I", "2i", 0.233, 0.0833, 0.0373]], "relaxed_in": "r²SCAN+rVV10", "starting_structure": "a measured one from the Crystallography Open Database"}, "values": {"filled_shells": {"C 2p": {"electrons_per_atom": 2.9, "centre_eV": -5.23, "lower_mark_eV": -9.6, "upper_mark_eV": -1.6}, "H 1s": {"electrons_per_atom": 0.7, "centre_eV": -6.12, "lower_mark_eV": -9.9, "upper_mark_eV": -3.5}, "P 3p": {"electrons_per_atom": 2.8, "centre_eV": -3.54, "lower_mark_eV": -8.1, "upper_mark_eV": -0.7}, "N 2p": {"electrons_per_atom": 2.9, "centre_eV": -6.45, "lower_mark_eV": -10.7, "upper_mark_eV": -2.3}, "I 5p": {"electrons_per_atom": 5.2, "centre_eV": -0.92, "lower_mark_eV": -3.9, "upper_mark_eV": -0.1}}, "shares_within_0.3_eV_of_the_valence_band_top_percent": {"I 5p": 85, "C 2p": 9, "P 3p": 2, "N 2p": 1, "the rest": 3}, "shares_within_0.3_eV_of_the_conduction_band_bottom_percent": {"C 2p": 73, "P 3p": 6, "N 2p": 5, "H 1s": 2, "I 5p": 2, "the rest": 12}, "shares_of_the_highest_filled_state_percent": {"I 5p": 93, "C 2p": 5, "N 2p": 1, "the rest": 1}, "shares_of_the_lowest_empty_state_percent": {"C 2p": 72, "P 3p": 9, "N 2p": 2, "I 5p": 2, "H 1s": 2, "the rest": 14}}, "ground_state": {"method": "r²SCAN+rVV10", "program": "our DFT code", "energy_above_hull_meV_per_atom": 229, "magnetic_order": "none"}, "notes_on_the_results": {"notes": ["What a shell has below the lowest energy that is counted, as in the 2s bands of N, O and F, is left out, so its count can be short. That limit may run through a band here, so the marks and centres of N 2p may depend on it.", "The remaining notes are on the crystal's structure and ground state.", "The ground state's band edges weren't searched for again with spin–orbit coupling, so its gap with that may be too wide."]}, "run_times": {"this_property": ["Our DFT code, r²SCAN+rVV10 single point with density of states (78 atoms, 36 k-points, 224-point k-mesh for the density of states): 6.0 min on 16 vCPUs (Intel Xeon)."]}}